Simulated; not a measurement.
{"formula": "Sc7Al", "space_group": "Fm-3m", "property": "relaxed structure and formation energy", "method": {"name": "r²SCAN", "program": "dft", "known_error": "On alloys and other crystals with few anions or none in our tests, it missed measured formation enthalpies by 0.05 eV per atom and volumes by 1.5% on average. Its competing phases and elements may have used any of our builds. Put on one zero, their energies agreed within 0.13 meV per atom in nine of ten, but about one magnetic run in fifty ended in another state."}, "notes": ["A learned potential took the relaxation's first steps, and DFT finished it. No distortion of lower symmetry was looked for, except any that an order of spins or orbitals brings, so the crystal may be unstable against one.", "The hull is built from a list of measured and predicted phases of these elements, in the same method. Most of those were relaxed by a learned potential and then loosely by DFT, which in a few left the potential's cell as it was.", "In our tests the cohesive energies of 22 transition metals missed by 0.4 eV per atom on average, and a compound carries its elements' errors in proportion.", "The states at the Fermi level are averaged over about 0.1 eV.", "A label such as Sc1 counts that element's sites, in the structure's order.", "The formation energy is relative to hcp Sc (ferromagnetic in r²SCAN, unlike the real metal; the moments lower that metal by about 40 meV per Sc atom) and fcc Al.", "Our list of phases has no other structure of this formula, so none was compared."], "values": {"formation_energy_eV_per_atom": -0.038, "energy_above_hull_meV_per_atom": 110, "cohesive_energy_eV_per_atom": 4.01, "band_gap_eV": 0.0, "states_at_fermi_level_per_eV_per_atom": 0.85, "unenhanced_sommerfeld_coefficient_mJ_per_K2_per_mol_of_atoms": 2.0, "density_g_per_cm3": 3.02, "volume_Å3_per_atom": 23.5, "magnetic_order": "none", "dimensions_of_bonding": 3, "is_polar": false, "nearest_neighbours_Å": {"Sc–Al": 3.21, "Sc–Sc": 3.21}, "neighbours": {"Sc1": "12 Sc at 3.21 Å [cuboctahedron]", "Sc2": "10 Sc at 3.21 Å and 2 Al at 3.21 Å [cuboctahedron]", "Al": "12 Sc at 3.21 Å [cuboctahedron]"}, "lowest_mixture_of_other_formulas": [{"formula": "Sc3Al", "space_group": "P6_3/mmc", "share_of_atoms": 0.5, "formation_energy_eV_per_atom": -0.295, "structure_is_from": "the Materials Project"}, {"formula": "Sc", "share_of_atoms": 0.5}], "energy_above_that_mixture_meV_per_atom": 110}, "structure": {"cell": {"a": 9.093}, "sites": [["Sc", "4a", 0, 0, 0], ["Sc", "24d", 0, 0.25, 0.25], ["Al", "4b", 0.5, 0.5, 0.5]], "relaxed_in": "r²SCAN", "before_relaxation": {"source": "a calculated one from the Alexandria database", "space_group": "Fm-3m", "cell": {"a": 9.054}, "sites": [["Sc", "4a", 0, 0, 0], ["Sc", "24d", 0, 0.25, 0.25], ["Al", "4b", 0.5, 0.5, 0.5]]}}, "notes_on_the_results": {"notes": ["No lower state came from starting with parallel or opposed spins."]}, "run_times": {"relaxation_and_ground_state": ["The learned potential PET-MAD, first guess at the structure, which DFT may not use (8 atoms): 9 s on 4 vCPUs (AMD EPYC).", "r²SCAN single point, 11 runs: from 7 s (8 atoms, 6×6×6 k-mesh, light settings) to 69 s (16 atoms, 108 k-points, spin-polarised, light settings) on 4 vCPUs, summing to 4.7 min.", "r²SCAN relaxation (8 atoms, 6×6×6 k-mesh, 4 steps): 11 s on 4 vCPUs (Intel Xeon).", "r²SCAN single point with band energies (8 atoms, 6×6×6 k-mesh, bands at 51 k-points): 13 s on 4 vCPUs (Intel Xeon).", "Together these used 21 vCPU-minutes."]}}